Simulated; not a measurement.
{"formula": "Mo3Al", "space_group": "Pm-3n", "property": "relaxed structure and ground state", "method": {"name": "MS2", "program": "VASP 6.6.1", "in_general": "The crystal is relaxed with density functional theory in VASP, a plane-wave PAW code, using MS2, a meta-GGA functional, with spin. DFT starts from a learned potential's guess (PET-MAD or PET-OMat) where that lies near the starting structure, and from the starting structure too where the guess goes far. A few collinear magnetic orders are tried wherever a moment survives, and the relaxation keeps the starting symmetry unless such an order lowers it. All this is at 0 K, for perfectly ordered crystals, without zero-point energy, spin–orbit coupling, a Hubbard U or long-range dispersion forces. VASP gives the energies, forces and stresses, and our own optimiser moves the atoms and the cell, with the stress corrected for the finite cutoff. In our tests, runs on one structure settled in states up to 0.17 eV per atom apart, and volumes were up to 8% too small."}, "structure": {"cell": {"a": 4.934}, "sites": [["Mo", "6c", 0.25, 0, 0.5], ["Al", "2a", 0, 0, 0]], "relaxed_in": "MS2", "starting_structure": "a calculated one from the Materials Project", "before_relaxation": {"space_group": "Pm-3n", "cell": {"a": 4.951}, "sites": [["Mo", "6c", 0.25, 0, 0.5], ["Al", "2a", 0, 0, 0]]}}, "values": {"volume_Å3_per_atom": 15.02, "density_g_per_cm3": 8.7, "formation_energy_eV_per_atom": -0.218, "band_gap_eV": 0.0, "magnetic_order": "none"}, "notes_on_the_results": {"notes": ["Relaxed Mo₃Al: space group Pm-3n, 8 atoms in the primitive cell, 15.02 Å³ per atom, 8.70 g/cm³", "Neighbours: Mo has 10 Mo (2 at 2.47 and 8 at 3.02 Å) and 4 Al at 2.76 Å. Al has 12 Mo at 2.76 Å [icosahedron].", "Formation energy: −0.218 eV per atom, from bcc Mo (space group Im-3m) and fcc Al (space group Fm-3m).", "Magnetism: no moments. No lower state came from starting with parallel spins.", "Band gap (MS2): none, so it is a metal. The density of states at the Fermi level, averaged over about 0.1 eV, is 0.43 per eV per atom."]}, "run_times": {"this_calculation": ["VASP, MS2 single point, 4 runs (8 atoms): from 79 s (256 k-points, light settings) to 3.0 min (256 k-points, spin-polarised, light settings) on 4 vCPUs (AMD EPYC), summing to 8.7 min.", "The learned potential PET-OMat, finite-difference Hessian to precondition DFT's relaxation (8 atoms): 8 s on 4 vCPUs (Intel Xeon).", "VASP, MS2 relaxation (8 atoms, 256 k-points, 3 steps): 4.1 min on 4 vCPUs (AMD EPYC).", "VASP, MS2 single point with band energies (8 atoms, 500 k-points, bands at 44 k-points): 4.5 min on 4 vCPUs (Intel Xeon).", "Together these used 70 vCPU-minutes."]}}